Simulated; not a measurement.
{"material": "amorphous Ga₀.₇La₀.₃O₁.₅ on Si", "family": "amorphous insulators on silicon, germanium and other cubic channels", "design": {"channel": "Si", "host": "Ga", "guest": "La", "share": 0.3, "nitrogen": 0}, "what": "one periodic stack of amorphous Ga₀.₇La₀.₃O₁.₅ and Si(001), with two interfaces", "formula": "Ga35La15O91Si88", "method": "A stack is periodic, with two abrupt interfaces on Si(001), and has no native oxide, interlayer, hydrogen or fixed charge. The insulator has just enough extra anions to take the electrons of the faces' cut bonds. The insulator was melted and quenched between the faces by the learned potential PET-MAD, with every mass set to 25 u, under restraints that keep the channel whole, its back bonds free of anions, the anions apart and the film unpolarised. Then r²SCAN relaxed it for up to about eight steps at one k-point, with the channel's inner planes held, and lined up the two sides by the potentials at their atoms. The insulator's edges are medians over 6 cells of the glass alone, which PET-MAD quenched and r²SCAN relaxed. They are from PBE0 with 1/ε∞ of exact exchange, in one snapshot of PET-MAD's zero-point and 300 K vibrations. The channel's edges are HSE06's at r²SCAN's lattice, with the valence edge raised as spin–orbit coupling raises r²SCAN's. The code is our DFT code, but for the channel's lattice and spin–orbit shift and the glass's ε∞, which are VASP's.", "check_against_measurements": {"summary": "This method failed its check, against internal photoemission from one group on 12 channels and photoemission from seven groups on silicon. Between channels, a change in the insulator's conduction edge over the channel's valence edge was 0.68 eV off (root mean square), where 0.5 was allowed and predicting no change gives 0.70. A change of insulator was 0.69 eV off for electrons, against 0.64, and 0.87 for holes, against 0.92. Without silica, both were about twice as far off as predicting no change. Against internal photoemission, the conduction edges of insulators other than silica lay 0.5 eV too low on silicon, on average, and 0.5 eV too high on germanium. Barriers for holes were 0.7 eV too high on average, and Al₂O₃'s and HfO₂'s on silicon 0.9 to 2.3 eV too high. Nine of the alloy channels weren't compared, SiGe among them. The channel's gap, which the barrier for electrons subtracts, is unchecked, as are the density, the permittivity and the bonds.", "properties": {}}, "caveats": ["The potential feels no long-range field, and it sets where the ions near the interface end up, and so the interface's dipole. Melting eight pairs again in r²SCAN moved their mean barriers by up to 0.7 eV, and the standard errors leave that out.", "A stack has a gap if r²SCAN gives it over 0.3 eV at its one k-point. The others are averaged in, and the mean is unsound if they are the majority.", "By our own rule, a cell is partly crystallised if its cations' strongest Bragg peak is over half a perfect crystal's. Glassy ones have 0.15 to 0.4 of it, and some lie between.", "The hybrid's gaps of these glasses can miss those of real films by about 2 eV either way. Silica's is 9.9 eV against a measured 8.9 (Afanas'ev and Stesmans, 2000)."], "this_stack": {"electron_barrier_ev": 0.224, "hole_barrier_ev": 3.724, "r2scan_gap_at_one_k_point_ev": 0.708}, "mean_of_all_stacks": {"electron_barrier_ev": 0.481, "hole_barrier_ev": 3.467, "percent_with_a_gap": 90.0}, "partly_crystallised": false, "strongest_bragg_peak_of_the_cations": 0.234, "mean_atom_of_the_channel_faces": {"bonds_to_insulator_anions": 2.0, "bonds_to_insulator_cations": 0.0, "bonds_along_the_face": 0.0, "share_with_under_four_bonds": 0.0}, "largest_force_left_ev_angstrom": 0.197, "quench_ps": 13.8, "structure_from_learned_potential": {"lattice_angstrom": [[10.88, 0.0, 0.0], [0.0, 10.88, 0.0], [0.0, 0.0, 33.236]], "sites_fractional": [["Si", 0.0242, 0.0458, 0.418], ["Si", 0.2469, 0.2378, 0.4093], ["Si", 0.0281, 0.5169, 0.407], ["Si", 0.2259, 0.7306, 0.4125], ["Si", 0.5302, 0.0078, 0.4157], ["Si", 0.7102, 0.2408, 0.409], ["Si", 0.5122, 0.534, 0.4048], ["Si", 0.735, 0.7282, 0.4076], ["Si", 0.137, 0.3766, 0.3672], ["Si", 0.3799, 0.113, 0.372], ["Si", 0.117, 0.8822, 0.3752], ["Si", 0.3681, 0.6383, 0.3667], ["Si", 0.6107, 0.3778, 0.3663], ["Si", 0.8743, 0.1367, 0.3734], ["Si", 0.6313, 0.8766, 0.369], ["Si", 0.8794, 0.6222, 0.3682], ["Si", 0.0005, 0.2539, 0.3287], ["Si", 0.2486, 0.9951, 0.3302], ["Si", 0.0004, 0.7559, 0.3292], ["Si", 0.2548, 0.5031, 0.3262], ["Si", 0.493, 0.2442, 0.3275], ["Si", 0.7566, 0.0054, 0.3293], ["Si", 0.5015, 0.7571, 0.3272], ["Si", 0.7502, 0.4976, 0.3277], ["Si", 0.125, 0.125, 0.2864], ["Si", 0.375, 0.375, 0.2864], ["Si", 0.125, 0.625, 0.2864], ["Si", 0.375, 0.875, 0.2864], ["Si", 0.625, 0.125, 0.2864], ["Si", 0.875, 0.375, 0.2864], ["Si", 0.625, 0.625, 0.2864], ["Si", 0.875, 0.875, 0.2864], ["Si", 0.0, 0.0, 0.2455], ["Si", 0.25, 0.25, 0.2455], ["Si", 0.0, 0.5, 0.2455], ["Si", 0.25, 0.75, 0.2455], ["Si", 0.5, 0.0, 0.2455], ["Si", 0.75, 0.25, 0.2455], ["Si", 0.5, 0.5, 0.2455], ["Si", 0.75, 0.75, 0.2455], ["Si", 0.125, 0.375, 0.2046], ["Si", 0.375, 0.125, 0.2046], ["Si", 0.125, 0.875, 0.2046], ["Si", 0.375, 0.625, 0.2046], ["Si", 0.625, 0.375, 0.2046], ["Si", 0.875, 0.125, 0.2046], ["Si", 0.625, 0.875, 0.2046], ["Si", 0.875, 0.625, 0.2046], ["Si", 0.0, 0.25, 0.1637], ["Si", 0.25, 0.0, 0.1637], ["Si", 0.0, 0.75, 0.1637], ["Si", 0.25, 0.5, 0.1637], ["Si", 0.5, 0.25, 0.1637], ["Si", 0.75, 0.0, 0.1637], ["Si", 0.5, 0.75, 0.1637], ["Si", 0.75, 0.5, 0.1637], ["Si", 0.125, 0.125, 0.1228], ["Si", 0.375, 0.375, 0.1228], ["Si", 0.125, 0.625, 0.1228], ["Si", 0.375, 0.875, 0.1228], ["Si", 0.625, 0.125, 0.1228], ["Si", 0.875, 0.375, 0.1228], ["Si", 0.625, 0.625, 0.1228], ["Si", 0.875, 0.875, 0.1228], ["Si", 0.0041, 0.9945, 0.0828], ["Si", 0.2522, 0.2511, 0.0809], ["Si", 0.0029, 0.4967, 0.0798], ["Si", 0.2577, 0.749, 0.0821], ["Si", 0.5025, 0.9947, 0.0807], ["Si", 0.7536, 0.2502, 0.0823], ["Si", 0.5065, 0.4936, 0.081], ["Si", 0.7539, 0.7498, 0.0814], ["Si", 0.1328, 0.3746, 0.0366], ["Si", 0.3831, 0.1284, 0.0411], ["Si", 0.1403, 0.8813, 0.0418], ["Si", 0.3908, 0.6293, 0.0414], ["Si", 0.6379, 0.3737, 0.0385], ["Si", 0.8771, 0.1188, 0.0437], ["Si", 0.6341, 0.8733, 0.0387], ["Si", 0.8811, 0.6294, 0.0396], ["Si", 0.0196, 0.2152, 0.0026], ["Si", 0.2471, 0.022, 0.9984], ["Si", 0.0329, 0.7407, 0.0031], ["Si", 0.2509, 0.5302, 0.0001], ["Si", 0.529, 0.2284, 0.9993], ["Si", 0.7385, 0.0213, 0.9988], ["Si", 0.5379, 0.7247, 0.9971], ["Si", 0.7472, 0.5176, 0.9972], ["O", 0.9161, 0.6389, 0.8786], ["O", 0.8622, 0.9374, 0.866], ["Ga", 0.3414, 0.5032, 0.6515], ["O", 0.1474, 0.576, 0.8181], ["O", 0.6502, 0.6228, 0.7485], ["O", 0.852, 0.2622, 0.5109], ["O", 0.1033, 0.6182, 0.5827], ["O", 0.5515, 0.1581, 0.6565], ["Ga", 0.3551, 0.0999, 0.7674], ["O", 0.9268, 0.6706, 0.6387], ["O", 0.555, 0.0443, 0.5635], ["Ga", 0.8553, 0.4021, 0.4795], ["O", 0.0419, 0.1421, 0.6423], ["Ga", 0.1633, 0.2127, 0.5589], ["O", 0.2781, 0.1175, 0.5838], ["Ga", 0.1148, 0.4553, 0.534], ["Ga", 0.9044, 0.8841, 0.7659], ["O", 0.0952, 0.1483, 0.8878], ["Ga", 0.0813, 0.1139, 0.763], ["O", 0.6327, 0.274, 0.5782], ["O", 0.4176, 0.2249, 0.8024], ["O", 0.4786, 0.0114, 0.7439], ["O", 0.4106, 0.9497, 0.6276], ["Ga", 0.5749, 0.625, 0.697], ["O", 0.4506, 0.5076, 0.6028], ["O", 0.6342, 0.6117, 0.9829], ["Ga", 0.9332, 0.3741, 0.9328], ["La", 0.6343, 0.2079, 0.5104], ["La", 0.2797, 0.3016, 0.9279], ["O", 0.3401, 0.4661, 0.7854], ["Ga", 0.4653, 0.3593, 0.7705], ["O", 0.3918, 0.156, 0.8874], ["La", 0.2547, 0.1152, 0.6587], ["Ga", 0.9792, 0.7361, 0.5895], ["O", 0.1374, 0.1435, 0.4237], ["O", 0.4523, 0.5078, 0.4491], ["O", 0.1307, 0.1196, 0.9862], ["La", 0.7887, 0.8673, 0.6633], ["O", 0.8609, 0.5062, 0.8034], ["Ga", 0.3958, 0.9949, 0.5743], ["Ga", 0.5798, 0.1013, 0.71], ["O", 0.3267, 0.6872, 0.6399], ["O", 0.6996, 0.6588, 0.6629], ["O", 0.6225, 0.1253, 0.4283], ["O", 0.9846, 0.8895, 0.6135], ["O", 0.3118, 0.5113, 0.9558], ["O", 0.4574, 0.8253, 0.8665], ["O", 0.7319, 0.5271, 0.5878], ["O", 0.1884, 0.3036, 0.5131], ["Ga", 0.8206, 0.5683, 0.5432], ["O", 0.0204, 0.2424, 0.8], ["O", 0.6261, 0.6265, 0.4188], ["O", 0.0084, 0.7934, 0.9585], ["O", 0.7452, 0.9152, 0.7883], ["O", 0.2384, 0.8977, 0.6854], ["O", 0.0405, 0.9659, 0.783], ["O", 0.1232, 0.3673, 0.5839], ["Ga", 0.9385, 0.792, 0.8541], ["O", 0.8017, 0.9756, 0.9583], ["O", 0.3049, 0.9846, 0.9559], ["O", 0.9687, 0.4362, 0.4422], ["O", 0.2044, 0.3261, 0.8509], ["Ga", 0.8247, 0.5093, 0.8603], ["La", 0.1047, 0.7317, 0.6825], ["O", 0.5133, 0.7878, 0.6994], ["O", 0.1009, 0.6125, 0.7428], ["O", 0.7813, 0.7889, 0.449], ["O", 0.2739, 0.0393, 0.8129], ["Ga", 0.6304, 0.1266, 0.6067], ["O", 0.6228, 0.1142, 0.9854], ["O", 0.1366, 0.6302, 0.9922], ["O", 0.6266, 0.0645, 0.8676], ["O", 0.4572, 0.5055, 0.6954], ["La", 0.4938, 0.6102, 0.902], ["Ga", 0.0375, 0.267, 0.8544], ["Ga", 0.5569, 0.5363, 0.4918], ["La", 0.2632, 0.8278, 0.837], ["O", 0.8555, 0.7327, 0.5513], ["O", 0.5167, 0.2623, 0.7267], ["Ga", 0.8646, 0.2424, 0.7738], ["La", 0.5892, 0.2825, 0.8582], ["O", 0.6028, 0.4076, 0.7971], ["La", 0.5521, 0.8155, 0.7701], ["O", 0.4893, 0.393, 0.5152], ["O", 0.9188, 0.8296, 0.7136], ["O", 0.7742, 0.0329, 0.5188], ["O", 0.0244, 0.1073, 0.5531], ["Ga", 0.3813, 0.8293, 0.665], ["O", 0.1729, 0.5182, 0.6623], ["O", 0.2569, 0.531, 0.5153], ["O", 0.6672, 0.4945, 0.8755], ["O", 0.3561, 0.8688, 0.5385], ["O", 0.417, 0.4147, 0.8754], ["O", 0.9744, 0.0236, 0.4633], ["O", 0.727, 0.523, 0.4991], ["Ga", 0.9217, 0.1097, 0.5071], ["O", 0.126, 0.6215, 0.424], ["O", 0.9022, 0.357, 0.8767], ["O", 0.793, 0.0735, 0.6193], ["Ga", 0.0019, 0.5961, 0.7893], ["La", 0.4964, 0.9751, 0.9154], ["O", 0.8004, 0.3594, 0.7385], ["Ga", 0.7249, 0.4814, 0.7678], ["O", 0.764, 0.1814, 0.8125], ["Ga", 0.8015, 0.5443, 0.64], ["O", 0.3282, 0.2944, 0.4451], ["O", 0.2961, 0.6256, 0.874], ["Ga", 0.2883, 0.477, 0.8424], ["O", 0.4699, 0.2811, 0.9588], ["Ga", 0.9629, 0.0547, 0.6026], ["Ga", 0.0686, 0.4775, 0.6222], ["O", 0.2262, 0.1456, 0.7355], ["Ga", 0.2965, 0.1783, 0.8437], ["O", 0.3467, 0.7365, 0.7773], ["Ga", 0.2493, 0.602, 0.7702], ["O", 0.0896, 0.8278, 0.8782], ["O", 0.9539, 0.4886, 0.5226], ["O", 0.7291, 0.0373, 0.7029], ["O", 0.9415, 0.2305, 0.9608], ["O", 0.7257, 0.3221, 0.4497], ["Ga", 0.7511, 0.0217, 0.8332], ["O", 0.9474, 0.1602, 0.7318], ["O", 0.2894, 0.7824, 0.4531], ["La", 0.3366, 0.658, 0.5671], ["O", 0.5111, 0.9417, 0.4614], ["La", 0.7123, 0.8448, 0.5081], ["La", 0.1156, 0.6361, 0.9165], ["La", 0.8545, 0.2325, 0.6749], ["Ga", 0.332, 0.391, 0.49], ["O", 0.9387, 0.7488, 0.8005], ["O", 0.3531, 0.3254, 0.655], ["Ga", 0.5106, 0.3327, 0.6753], ["O", 0.8161, 0.467, 0.9575], ["O", 0.491, 0.7734, 0.9538], ["O", 0.6569, 0.3964, 0.6532], ["O", 0.0896, 0.4284, 0.9279], ["La", 0.9889, 0.9943, 0.9236], ["Ga", 0.5973, 0.4238, 0.5998], ["O", 0.5139, 0.6971, 0.5097], ["O", 0.9198, 0.4224, 0.6428], ["Ga", 0.4099, 0.8247, 0.4868]]}, "structure_after_r2scan": {"lattice_angstrom": [[10.88, 0.0, 0.0], [0.0, 10.88, 0.0], [0.0, 0.0, 33.236]], "sites_fractional": [["Si", 0.0162, 0.043, 0.4172], ["Si", 0.2414, 0.2331, 0.4111], ["Si", 0.023, 0.5139, 0.4067], ["Si", 0.219, 0.7288, 0.4112], ["Si", 0.5249, 0.006, 0.4137], ["Si", 0.705, 0.2388, 0.4069], ["Si", 0.5101, 0.5324, 0.4029], ["Si", 0.7333, 0.7248, 0.4047], ["Si", 0.1355, 0.374, 0.3685], ["Si", 0.375, 0.1127, 0.3723], ["Si", 0.1112, 0.8814, 0.3749], ["Si", 0.3647, 0.6379, 0.3664], ["Si", 0.608, 0.3765, 0.3647], ["Si", 0.8712, 0.1362, 0.373], ["Si", 0.629, 0.8754, 0.368], ["Si", 0.8779, 0.6185, 0.3669], ["Si", 0.0001, 0.253, 0.3287], ["Si", 0.2455, 0.9938, 0.33], ["Si", 0.999, 0.7536, 0.3285], ["Si", 0.2523, 0.5007, 0.3264], ["Si", 0.4902, 0.2417, 0.3269], ["Si", 0.7549, 0.0047, 0.3287], ["Si", 0.4992, 0.7552, 0.3267], ["Si", 0.7485, 0.4958, 0.3267], ["Si", 0.125, 0.125, 0.2864], ["Si", 0.375, 0.375, 0.2864], ["Si", 0.125, 0.625, 0.2864], ["Si", 0.375, 0.875, 0.2864], ["Si", 0.625, 0.125, 0.2864], ["Si", 0.875, 0.375, 0.2864], ["Si", 0.625, 0.625, 0.2864], ["Si", 0.875, 0.875, 0.2864], ["Si", 0.0, 0.0, 0.2455], ["Si", 0.25, 0.25, 0.2455], ["Si", 0.0, 0.5, 0.2455], ["Si", 0.25, 0.75, 0.2455], ["Si", 0.5, 0.0, 0.2455], ["Si", 0.75, 0.25, 0.2455], ["Si", 0.5, 0.5, 0.2455], ["Si", 0.75, 0.75, 0.2455], ["Si", 0.125, 0.375, 0.2046], ["Si", 0.375, 0.125, 0.2046], ["Si", 0.125, 0.875, 0.2046], ["Si", 0.375, 0.625, 0.2046], ["Si", 0.625, 0.375, 0.2046], ["Si", 0.875, 0.125, 0.2046], ["Si", 0.625, 0.875, 0.2046], ["Si", 0.875, 0.625, 0.2046], ["Si", 0.0, 0.25, 0.1637], ["Si", 0.25, 0.0, 0.1637], ["Si", 0.0, 0.75, 0.1637], ["Si", 0.25, 0.5, 0.1637], ["Si", 0.5, 0.25, 0.1637], ["Si", 0.75, 0.0, 0.1637], ["Si", 0.5, 0.75, 0.1637], ["Si", 0.75, 0.5, 0.1637], ["Si", 0.125, 0.125, 0.1228], ["Si", 0.375, 0.375, 0.1228], ["Si", 0.125, 0.625, 0.1228], ["Si", 0.375, 0.875, 0.1228], ["Si", 0.625, 0.125, 0.1228], ["Si", 0.875, 0.375, 0.1228], ["Si", 0.625, 0.625, 0.1228], ["Si", 0.875, 0.875, 0.1228], ["Si", 0.001, 0.9969, 0.0829], ["Si", 0.2503, 0.2514, 0.0805], ["Si", 0.0019, 0.4971, 0.0797], ["Si", 0.2558, 0.7499, 0.0823], ["Si", 0.5007, 0.9958, 0.0808], ["Si", 0.752, 0.2509, 0.0819], ["Si", 0.5045, 0.4947, 0.081], ["Si", 0.7526, 0.7501, 0.0815], ["Si", 0.1293, 0.3742, 0.0354], ["Si", 0.3785, 0.1266, 0.0405], ["Si", 0.1348, 0.8809, 0.0426], ["Si", 0.387, 0.6299, 0.0414], ["Si", 0.6326, 0.3725, 0.0382], ["Si", 0.8735, 0.1188, 0.0427], ["Si", 0.6303, 0.8729, 0.039], ["Si", 0.8781, 0.6284, 0.0397], ["Si", 0.0161, 0.2135, 0.001], ["Si", 0.2398, 0.0181, 0.999], ["Si", 0.0277, 0.7416, 0.0036], ["Si", 0.2457, 0.5337, 0.0], ["Si", 0.5232, 0.2276, 0.9987], ["Si", 0.7321, 0.0203, 0.9987], ["Si", 0.5342, 0.7239, 0.9977], ["Si", 0.7422, 0.5168, 0.998], ["O", 0.8949, 0.6357, 0.8763], ["O", 0.8409, 0.934, 0.8653], ["Ga", 0.3079, 0.4957, 0.6479], ["O", 0.1239, 0.5744, 0.8162], ["O", 0.6216, 0.6219, 0.7449], ["O", 0.836, 0.2566, 0.5092], ["O", 0.0857, 0.6188, 0.576], ["O", 0.5463, 0.1649, 0.6558], ["Ga", 0.317, 0.1021, 0.7696], ["O", 0.9129, 0.6306, 0.6311], ["O", 0.522, 0.0504, 0.5618], ["Ga", 0.8428, 0.3988, 0.4781], ["O", 0.0062, 0.1302, 0.6422], ["Ga", 0.126, 0.2125, 0.5614], ["O", 0.2412, 0.1135, 0.5849], ["Ga", 0.0907, 0.4606, 0.5361], ["Ga", 0.8734, 0.8787, 0.7643], ["O", 0.0743, 0.1338, 0.8773], ["Ga", 0.0414, 0.1147, 0.7609], ["O", 0.618, 0.2702, 0.5759], ["O", 0.3934, 0.2204, 0.8013], ["O", 0.4289, 0.0121, 0.7402], ["O", 0.3844, 0.9564, 0.6275], ["Ga", 0.5465, 0.6195, 0.6936], ["O", 0.4132, 0.4997, 0.5997], ["O", 0.6305, 0.6115, 0.9836], ["Ga", 0.921, 0.371, 0.9324], ["La", 0.6192, 0.2061, 0.5071], ["La", 0.2714, 0.3075, 0.9296], ["O", 0.3165, 0.4629, 0.7846], ["Ga", 0.4389, 0.3523, 0.7698], ["O", 0.3576, 0.1466, 0.8881], ["La", 0.2166, 0.1117, 0.6595], ["Ga", 0.9549, 0.7262, 0.5858], ["O", 0.1306, 0.1388, 0.4244], ["O", 0.448, 0.4993, 0.4461], ["O", 0.1274, 0.1181, 0.9846], ["La", 0.7499, 0.8596, 0.6632], ["O", 0.8344, 0.5043, 0.8018], ["Ga", 0.3651, 0.9985, 0.5737], ["Ga", 0.539, 0.0981, 0.7086], ["O", 0.2948, 0.6865, 0.6363], ["O", 0.6778, 0.6518, 0.6611], ["O", 0.6174, 0.1235, 0.4266], ["O", 0.9522, 0.8733, 0.6139], ["O", 0.3064, 0.5142, 0.9553], ["O", 0.4324, 0.8156, 0.87], ["O", 0.695, 0.5245, 0.5845], ["O", 0.1627, 0.302, 0.5164], ["Ga", 0.7924, 0.562, 0.5416], ["O", 0.9851, 0.2467, 0.7964], ["O", 0.623, 0.6259, 0.4169], ["O", 0.9989, 0.7945, 0.9587], ["O", 0.7173, 0.9088, 0.7888], ["O", 0.2064, 0.8916, 0.6824], ["O", 0.003, 0.9681, 0.7814], ["O", 0.084, 0.3678, 0.5854], ["Ga", 0.9176, 0.7898, 0.8521], ["O", 0.7906, 0.974, 0.9572], ["O", 0.2928, 0.9717, 0.9566], ["O", 0.9618, 0.4365, 0.4428], ["O", 0.1762, 0.3216, 0.8493], ["Ga", 0.7998, 0.5063, 0.8595], ["La", 0.0744, 0.7272, 0.6804], ["O", 0.4859, 0.7826, 0.6933], ["O", 0.0792, 0.6126, 0.7413], ["O", 0.7837, 0.7826, 0.4464], ["O", 0.2461, 0.0277, 0.8139], ["Ga", 0.6045, 0.1236, 0.604], ["O", 0.6177, 0.1141, 0.985], ["O", 0.131, 0.6321, 0.9907], ["O", 0.6027, 0.0612, 0.8676], ["O", 0.4262, 0.5037, 0.6913], ["La", 0.4711, 0.6068, 0.9027], ["Ga", 0.01, 0.2709, 0.8506], ["Ga", 0.5358, 0.5342, 0.491], ["La", 0.2485, 0.8152, 0.8365], ["O", 0.8283, 0.7266, 0.5493], ["O", 0.4902, 0.2624, 0.7242], ["Ga", 0.8272, 0.2423, 0.7719], ["La", 0.5539, 0.274, 0.8558], ["O", 0.5761, 0.4055, 0.7955], ["La", 0.5291, 0.8262, 0.7621], ["O", 0.4684, 0.3956, 0.5178], ["O", 0.8875, 0.821, 0.7119], ["O", 0.7508, 0.0285, 0.5167], ["O", 0.9939, 0.099, 0.554], ["Ga", 0.3506, 0.8275, 0.6612], ["O", 0.1419, 0.5152, 0.66], ["O", 0.2355, 0.5259, 0.5147], ["O", 0.6426, 0.4899, 0.8745], ["O", 0.3361, 0.8717, 0.537], ["O", 0.391, 0.4103, 0.8755], ["O", 0.9615, 0.0195, 0.4623], ["O", 0.7048, 0.516, 0.4971], ["Ga", 0.9007, 0.1022, 0.5056], ["O", 0.1208, 0.6191, 0.4232], ["O", 0.8829, 0.3563, 0.8763], ["O", 0.762, 0.0594, 0.6188], ["Ga", 0.9781, 0.5925, 0.7878], ["La", 0.4772, 0.9696, 0.917], ["O", 0.7654, 0.3585, 0.7362], ["Ga", 0.6956, 0.4825, 0.7664], ["O", 0.7336, 0.1769, 0.8114], ["Ga", 0.7609, 0.5246, 0.6374], ["O", 0.3163, 0.2833, 0.4499], ["O", 0.2707, 0.6168, 0.873], ["Ga", 0.2624, 0.4686, 0.8414], ["O", 0.4637, 0.2768, 0.9573], ["Ga", 0.9312, 0.0399, 0.6024], ["Ga", 0.0245, 0.4798, 0.6231], ["O", 0.1892, 0.1447, 0.7359], ["Ga", 0.2342, 0.1509, 0.8517], ["O", 0.3283, 0.7325, 0.775], ["Ga", 0.2278, 0.5989, 0.7689], ["O", 0.0692, 0.8238, 0.8761], ["O", 0.9291, 0.4848, 0.5225], ["O", 0.6702, 0.998, 0.7061], ["O", 0.941, 0.224, 0.9577], ["O", 0.716, 0.3207, 0.4479], ["Ga", 0.7273, 0.0181, 0.8334], ["O", 0.9028, 0.1516, 0.7298], ["O", 0.2771, 0.7818, 0.4526], ["La", 0.3099, 0.6612, 0.5639], ["O", 0.5025, 0.941, 0.4596], ["La", 0.6976, 0.8367, 0.5021], ["La", 0.0922, 0.6329, 0.9157], ["La", 0.8163, 0.2264, 0.6724], ["Ga", 0.3082, 0.3807, 0.4944], ["O", 0.9149, 0.7452, 0.7986], ["O", 0.3245, 0.3167, 0.6534], ["Ga", 0.4824, 0.3334, 0.6731], ["O", 0.809, 0.4671, 0.9573], ["O", 0.4876, 0.7704, 0.9538], ["O", 0.6226, 0.4009, 0.6484], ["O", 0.077, 0.4262, 0.9262], ["La", 0.9719, 0.9877, 0.9232], ["Ga", 0.5598, 0.4183, 0.5931], ["O", 0.4976, 0.6979, 0.5078], ["O", 0.8811, 0.4038, 0.6429], ["Ga", 0.3963, 0.8287, 0.4857]]}, "definitions": "The barrier for holes is the channel's valence edge less the insulator's, and that for electrons is the insulator's conduction edge less the channel's. By our own rule, the glass's valence edge passes over one filled level for every 20 anions, which in oxides usually puts it 0.2 to 0.7 eV under the highest, and with nitrogen can put it further. Its conduction edge passes over up to as many empty levels that are spread over fewer than ten atoms.", "run_times": ["r²SCAN and HSE06 on the channel's crystal in our DFT code (8 atoms): 26 s on 16 vCPUs (Intel Xeon).", "melt, quench and vibrations of the glass with PET-MAD, 6 runs (110 atoms): 2,266 to 2,457 s each on 4 vCPUs (AMD EPYC).", "r²SCAN relaxation of the glass in our DFT code, 6 runs (110 atoms): 172 to 294 s each on 16 vCPUs (AMD EPYC, Intel Xeon).", "levels of the glass in our DFT code, once with HSE06 and twice with dielectric-dependent PBE0, 6 runs (110 atoms): 344 to 837 s each on 16 vCPUs (AMD EPYC, Intel Xeon).", "melt and quench of the insulator on the channel with PET-MAD, 10 runs (229 atoms): 842 to 1,359 s each on 16 vCPUs (AMD EPYC).", "r²SCAN relaxation of the stack in our DFT code, 10 runs (229 atoms): 112 to 418 s each on 16 vCPUs (AMD EPYC, Intel Xeon)."]}